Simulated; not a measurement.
{"formula": "UPt", "space_group": "Cmcm", "property": "Bader charges", "method": {"name": "r²SCAN, with Bader's analysis of the density", "program": "our DFT code", "known_error": "In our tests on over 100 crystals, our DFT code's and VASP's mean charges of an element differed by 0.01 e in the median, and by about 0.3 e at most, in perchlorates, where our DFT code's match a calculation with all the electrons."}, "notes": ["A Bader charge is not an oxidation state: in a salt it's usually smaller, and in an alloy it also counts how the atoms share the space.", "Our own script averages the atoms' charges, and gives any maximum of the density on a bond between two like atoms of a non-metal or metalloid to those atoms.", "Electrons between the atoms, as in an electride, count as an atom's unless the density has a maximum there.", "The values leave out spin–orbit coupling.", "The remaining notes are on the crystal's structure and ground state.", "A partly filled 5f shell has several states in r²SCAN, and a calculation can end in one that is up to 0.1 eV per atom above the lowest, with another gap and another ranking of the magnetic orders. In our tests, r²SCAN's volumes for metals with moments on uranium ran from 4% too small to 7% too large. An order of the 5f electrons can distort a crystal far more here than it really does: in our tests it strained a cubic one by 3.5%.", "DFT can miss strong correlation in the 5f bands of uranium, so the real states at the Fermi level may be quite different.", "r²SCAN can give a metal moments that are too large, or that the real one lacks, and can choose the wrong order."], "caution": "The crystal's structure or ground state is in some doubt; see the notes after the results.", "structure": {"cell": {"a": 3.941, "b": 10.724, "c": 4.334}, "sites": [["U", "4c", 0, 0.1339, 0.25], ["Pt", "4c", 0, 0.4037, 0.25]], "relaxed_in": "r²SCAN", "starting_structure": "a calculated one from the Materials Project"}, "values": {"mean_charges_e": {"U": 1.54, "Pt": -1.54}, "mean_basin_volumes_Å3": {"U": 20.8, "Pt": 25.0}}, "ground_state": {"method": "r²SCAN", "program": "our DFT code", "energy_above_hull_meV_per_atom": 0, "magnetic_order": "antiferromagnetic"}, "notes_on_the_results": {"notes": ["The remaining notes are on the crystal's structure and ground state.", "The crystal's relaxation began in space group P2_1 with 16 atoms in the primitive cell, and ended within 0.03 Å of the higher symmetry of space group Cmcm.", "The ground state's moments on uranium are the spins alone, without the orbital moments that spin–orbit coupling brings. The real moments on uranium, and their order, may be quite different, and in many such metals they vanish."]}, "run_times": {"this_property": ["Our DFT code, r²SCAN single point with Bader charges (16 atoms, 280 k-points, spin-polarised): 3.6 min on 16 vCPUs (AMD EPYC)."]}}